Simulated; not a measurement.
{"formula": "LiMnSc4S8", "space_group": "Cm", "property": "relaxed structure and formation energy", "method": {"name": "r²SCAN", "program": "dft", "known_error": "On compounds other than oxides and halides in our tests, it missed measured formation enthalpies by 0.06 eV per atom and volumes by 1.6% on average. Its competing phases and elements may have used any of our builds. Put on one zero, their energies agreed within 0.13 meV per atom in nine of ten, but about one magnetic run in fifty ended in another state."}, "notes": ["A learned potential took the relaxation's first steps, and DFT finished it. No distortion of lower symmetry was looked for, except any that an order of spins or orbitals brings, so the crystal may be unstable against one.", "The hull is built from a list of measured and predicted phases of these elements, in the same method. Most of those were relaxed by a learned potential and then loosely by DFT, which in a few left the potential's cell as it was.", "In our tests the cohesive energies of 22 transition metals missed by 0.4 eV per atom on average, and a compound carries its elements' errors in proportion.", "A label such as Sc1 counts that element's sites, in the structure's order.", "Our list of phases has no other structure of this formula, so none was compared.", "r²SCAN can choose the wrong magnetic order, or give one to a crystal that really has none."], "caution": "Some of these results are doubtful; see the notes after them.", "structure": {"cell": {"a": 13.045, "b": 7.47, "c": 7.347, "beta": 123.89}, "sites": [["Li", "2a", 0, 0, 0], ["Mn", "2a", 0.3627, 0, 0.6267], ["Sc", "2a", 0.3737, 0, 0.1187], ["Sc", "2a", 0.7604, 0, 0.2714], ["Sc", "4b", 0.1331, 0.2401, 0.6404], ["S", "2a", 0.1264, 0, 0.3953], ["S", "2a", 0.1409, 0, 0.8895], ["S", "2a", 0.6162, 0, 0.3829], ["S", "2a", 0.6339, 0, 0.8767], ["S", "4b", 0.3698, 0.2266, 0.859], ["S", "4b", 0.3885, 0.2238, 0.4123]], "relaxed_in": "r²SCAN", "before_relaxation": {"source": "a calculated one from the Alexandria database", "space_group": "R3m", "cell": {"a": 7.538, "c": 18.113}, "sites": [["Li", "3a", 0, 0, 0], ["Mn", "3a", 0, 0, 0.3681], ["Sc", "3a", 0, 0, 0.7533], ["Sc", "9b", 0.16, 0.84, 0.2102], ["S", "3a", 0, 0, 0.1317], ["S", "3a", 0, 0, 0.6186], ["S", "9b", 0.1515, 0.8485, 0.4574], ["S", "9b", 0.1796, 0.8204, 0.9594]]}}, "values": {"formation_energy_eV_per_atom": -1.841, "energy_above_hull_meV_per_atom": 81, "cohesive_energy_eV_per_atom": 5.02, "band_gap_eV": 0.34, "gap_is_direct": false, "least_direct_gap_eV": 0.54, "density_g_per_cm3": 2.78, "volume_Å3_per_atom": 21.22, "magnetic_order": "ferromagnetic", "kind_of_order_is_decided_in_this_method": true, "net_moment_μB_per_formula_unit": 4.0, "dimensions_of_bonding": 3, "is_polar": true, "nearest_neighbours_Å": {"Mn–S": 2.37, "Li–S": 2.39, "Sc–S": 2.41}, "neighbours": {"Li": "4 S (1 at 2.39, 1 at 2.41 and 2 at 2.48 Å) [LiS₄ tetrahedron]", "Mn": "6 S (5 at 2.37 to 2.56 and 1 at 2.94 Å) [MnS₆ octahedron, uneven bonds, angles 82 to 97°]", "Sc1 and Sc3": "6 S at 2.51 to 2.66 Å [ScS₆ octahedron, angles 78 to 99°]", "Sc2": "4 S (1 at 2.41, 1 at 2.44 and 2 at 2.49 Å) [ScS₄ tetrahedron, angles 105 to 112°]", "S1 and S5": "1 Li at 2.41 to 2.48 Å, 2 Sc at 2.51 to 2.57 Å and 1 Mn at 2.37 to 2.56 Å", "S2": "1 Li at 2.39 Å and 3 Sc at 2.52 Å", "S3": "4 Sc (1 at 2.44 and 3 at 2.63 Å)", "S4": "3 Sc (1 at 2.41 and 2 at 2.60 Å) and 1 Mn at 2.94 Å", "S6": "1 Mn at 2.45 Å and 3 Sc (1 at 2.49, 1 at 2.65 and 1 at 2.66 Å)"}, "shortest_distances_of_other_pairs_Å": {"Mn–Sc": 3.54, "Sc–Sc": 3.59}, "lowest_mixture_of_other_formulas": [{"formula": "Sc2S3", "space_group": "Fddd", "share_of_atoms": 0.357, "formation_energy_eV_per_atom": -2.197, "structure_is_from": "the Materials Project"}, {"formula": "LiScS2", "space_group": "R-3m", "share_of_atoms": 0.286, "formation_energy_eV_per_atom": -2.023, "structure_is_from": "the Materials Project"}, {"formula": "MnSc2S4", "space_group": "Fd-3m", "share_of_atoms": 0.25, "formation_energy_eV_per_atom": -1.903, "structure_is_from": "the Materials Project"}, {"formula": "MnS2", "space_group": "P-3m1", "share_of_atoms": 0.107, "formation_energy_eV_per_atom": -0.782, "structure_is_by_analogy": true}], "energy_above_that_mixture_meV_per_atom": 81}, "notes_on_the_results": {"notes": ["The crystal's relaxation began in space group R3m with 14 atoms in the primitive cell, and didn't keep that symmetry.", "Through its 4 S, Li shares corners with 3 Mn and 9 Sc. Through its 6 S, Mn shares edges with 6 Sc, and corners with 3 Li and 3 Sc. Through their 6 S, Sc1 and Sc3 each share edges with 2 Mn and 4 Sc, and corners with 3 Li and 3 Sc (Sc–S–Sc 117 to 126°). Through its 4 S, Sc2 shares corners with 3 Mn and 9 Sc (Sc–S–Sc 117 to 126°).", "The formation energy is relative to bcc Li, antiferromagnetic δ-Mn (lower in r²SCAN than its usual form), hcp Sc (ferromagnetic in r²SCAN, unlike the real metal; the moments lower that metal by about 40 meV per Sc atom) and orthorhombic S₈.", "The band gap is indirect, from Γ to a point near k = (0, 0.39, 0.5). Both edges of the gap belong to the majority spin. The least direct gap within one spin lies at a point near k = (0, 0.29, 0.5). Here k is in the reciprocal axes of the conventional cell.", "Without a U, the gap in r²SCAN of a compound with moments on an open d shell can be several times too narrow."]}, "run_times": {"relaxation_and_ground_state": ["The learned potential PET-OMat, first guess at the structure, which DFT may not use (14 atoms): 7 s on 4 vCPUs (Intel Xeon).", "r²SCAN single point, 6 runs (14 atoms, spin-polarised): from 12 s (50 k-points, light settings) to 53 s (128 k-points, light settings) on 4 vCPUs, summing to 3.6 min.", "r²SCAN single point, 12 runs (spin-polarised): from 10 s (28 atoms, 64 k-points, light settings) to 2.1 min (56 atoms, 128 k-points) on 16 vCPUs, summing to 5.9 min.", "r²SCAN relaxation, 2 runs (spin-polarised): 12 s (14 atoms, 5×5×5 k-mesh, 6 steps) and 50 s (28 atoms, 64 k-points, 9 steps) on 16 vCPUs (AMD EPYC).", "r²SCAN single point with band energies, 3 runs (14 atoms, 5×5×5 k-mesh, spin-polarised): from 14 s (bands at 17 k-points) to 34 s (bands at 113 k-points) on 16 vCPUs, summing to 80 s.", "Together these used 2.4 vCPU-hours."]}}